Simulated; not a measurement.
{"formula": "YZr2Si2", "space_group": "P4/mbm", "property": "electric field gradients and quadrupole couplings", "method": {"name": "r²SCAN", "program": "dft", "known_error": "In our tests on 74 crystals, 83 quadrupole couplings of various elements lay typically 10% from the measured ones, and within 25% four times in five, though small ones can be far off."}, "notes": ["The gradients are for atoms at rest. Vzz is the tensor's principal value of largest size. A coupling is the size of eQVzz/h, for the isotope's tabulated quadrupole moment Q (Stone, IAEA, INDC(NDS)-0833, 2021)."], "caution": "Some of these results are doubtful; see the notes after them.", "values": {"sites": {"Y": {"Vzz_1e21_V_per_m2": 6.59, "asymmetry": 0.0}, "Zr": {"Vzz_1e21_V_per_m2": 7.0, "asymmetry": 0.22, "Vzz_axis": "at right angles to c", "isotope": "91Zr", "quadrupole_coupling_size_MHz": 29.8, "highest_NQR_line_MHz": 8.86}, "Si": {"Vzz_1e21_V_per_m2": 1.99, "asymmetry": 0.61}}}, "structure": {"cell": {"a": 7.341, "c": 3.71}, "sites": [["Y", "2a", 0, 0, 0], ["Zr", "4h", 0.1705, 0.6705, 0.5], ["Si", "4g", 0.3811, 0.8811, 0]], "relaxed_in": "r²SCAN", "starting_structure": "a calculated one from the Alexandria database"}, "ground_state": {"method": "r²SCAN", "program": "dft", "energy_above_hull_meV_per_atom": 120, "magnetic_order": "none"}, "notes_on_the_results": {"notes": ["At Y and Si, a coarser mesh of k-points may change the gradient by up to a quarter, or by 0.04 × 10²¹ V/m² where it is small."]}, "run_times": {"this_property": ["r²SCAN single point with electric field gradients (10 atoms, 1,920 k-points): 7 s on 16 vCPUs (AMD EPYC).", "r²SCAN single point with electric field gradients (10 atoms, 864 k-points): 31 s on 4 vCPUs (Intel Xeon).", "Together these used 3.9 vCPU-minutes."]}}